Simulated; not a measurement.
{"formula": "Rb6NiSi2O8", "space_group": "P-1", "property": "orbital make-up of the electronic states", "method": {"name": "r²SCAN+U (U = 2.4 eV on Ni), with Löwdin's projections of the states", "program": "our DFT code", "known_error": "In our tests on eleven compounds of Cr to Ni, VASP's U, which acts on other orbitals than our DFT code's, gave the d states 1 to 9 points more of the valence edge, in one made the lowest empty state another band's, and moved the d states' centre up by up to 0.4 eV and the anion's p down by up to 0.6 in the five where those were compared, while another choice of orbitals often changes a share by 10 to 60% of itself."}, "notes": ["Our DFT code projects the states on free atoms' orbitals, made orthogonal by Löwdin's method, and our own script averages over energy, so counts and shares are approximate.", "A shell's centre is the mean energy of the middle 80% of its filled states, over all its element's atoms, and its marks are the means around their 10% and 90% points. Its count includes its share of the bonds, so a formally empty shell has one too.", "What a shell has below the lowest energy that is counted, as in the 2s bands of N, O and F, is left out, so its count can be short.", "Energies are from the valence-band top, and states are counted down to −12 eV, or −17 for Rb 4p. A shell may have gaps between its marks, so its centre is a mean and needn't be a level. Weight in a distant band can pull a mark far out, and the centre too.", "The U lowers the filled states of the shell that it acts on and raises the empty ones, so these figures depend on its size.", "The shares of the highest filled and the lowest empty state are means over any states that are degenerate with them. Those within 0.3 eV can differ, since a flatter band nearby can outweigh that state.", "The rest of the states lies in shells that aren't named, such as most elements' outer s, or in no orbital, as between the atoms. Most metals' empty p shells aren't projected on, so their neighbours' counts and shares take in part of that weight.", "These states are calculated without spin–orbit coupling, which would split Rb 4p.", "The remaining notes are on the crystal's structure and ground state.", "In a compound of low-spin Fe, Co or Ni without moments, the gap in r²SCAN+U can be too wide as well as too narrow."], "values": {"filled_shells": {"Rb 4p": {"electrons_per_atom": 6.0, "centre_eV": -10.31, "lower_mark_eV": -10.8, "upper_mark_eV": -9.9}, "Ni 3d": {"electrons_per_atom": 8.5, "centre_eV": -1.23, "lower_mark_eV": -3.9, "upper_mark_eV": 0.0}, "Si 3p": {"electrons_per_atom": 0.9, "centre_eV": -3.84, "lower_mark_eV": -5.4, "upper_mark_eV": -1.9}, "O 2p": {"electrons_per_atom": 5.2, "centre_eV": -2.47, "lower_mark_eV": -4.9, "upper_mark_eV": -0.8}}, "shares_within_0.3_eV_of_the_valence_band_top_percent": {"Ni 3d": 54, "O 2p": 44, "the rest": 1}, "shares_within_0.3_eV_of_the_conduction_band_bottom_percent": {"Ni 3d": 62, "O 2p": 30, "Si 3p": 2, "the rest": 6}, "shares_of_the_highest_filled_state_percent": {"Ni 3d": 53, "O 2p": 46, "the rest": 1}, "shares_of_the_lowest_empty_state_percent": {"Ni 3d": 62, "O 2p": 28, "Si 3p": 3, "the rest": 8}}, "structure": {"cell": {"a": 6.456, "b": 6.888, "c": 7.704, "alpha": 85.24, "beta": 87.42, "gamma": 69.64}, "sites": [["Rb", "2i", 0.2008, 0.1983, 0.5222], ["Rb", "2i", 0.2739, 0.302, 0.0441], ["Rb", "2i", 0.3434, 0.667, 0.3349], ["Ni", "1a", 0, 0, 0], ["Si", "2i", 0.216, 0.7511, 0.7732], ["O", "2i", 0.0114, 0.0371, 0.2407], ["O", "2i", 0.1709, 0.5505, 0.71], ["O", "2i", 0.237, 0.7428, 0.9891], ["O", "2i", 0.4273, 0.7853, 0.6715]], "relaxed_in": "r²SCAN+U (U = 2.4 eV on Ni)", "starting_structure": "a guess, made by putting other elements into another crystal's structure, and relaxing or resizing it with learned potentials"}, "ground_state": {"method": "r²SCAN+U", "program": "our DFT code", "energy_above_hull_meV_per_atom": 23, "magnetic_order": "none"}, "notes_on_the_results": {"notes": ["The highest energy at which Rb 4p holds most of the states is −9.75 eV, and the next band begins 3.55 eV above that."]}, "run_times": {"this_property": ["Our DFT code, r²SCAN+U single point with density of states (17 atoms, 4×4×4 k-mesh, 648-point k-mesh for the density of states): 94 s on 16 vCPUs (Intel Xeon)."]}}